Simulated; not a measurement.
{"material": "amorphous SiO₂/largely crystalline HfO₂ with an oxide layer of 75% Sn and 25% Nd", "family": "dipole layers between amorphous silica and largely crystalline hafnia", "design": {"dopant": "Sn", "codopant": "Nd", "share": 25}, "added_cations_1e14_per_cm2": {"Nd": 1.81, "Sn": 5.44}, "method": "Learned potentials made this structure. NEP89 quenched the two films, and PET-MAD relaxed them, and then, with every mass set to 25 u, melted the middle of the stack at 5000 K, held it at 3200 K for 4.5 ps, cooled it to 1400 K in 9 ps and then to 100 K, and relaxed it. r²SCAN in our DFT code at 500 eV (PAW, Γ point, dipole correction) then relaxed it for up to 12 steps, towards 0.12 eV/Å. Atoms tagged 0 stayed where the potentials put them, and those tagged 2 moved as one body. The undoped stacks' and crystalline oxides' values were calculated beforehand in our DFT code, with the same PAW files. A threshold shift is the vacuum step of a blank, which is the same stack with a layer of HfO₂, less this stack's. The learned potential is poor for open 4f shells, so it melted La in place of Nd, and only the DFT relaxation tells the two apart. There Nd is trivalent, with its 4f electrons held in the core, so their levels are left out of the gap.", "check_against_measurements": "This method missed its check: for six elements, differences between mean shifts were 0.32 V off, where 0.25 was allowed and predicting no change gives 0.44. That supports a large change's direction, and not its size. The other quantities are unchecked. No measured shift was compared for Nd. No measured shift was compared for Sn.", "limits": "There is no silicon channel, gate metal or fixed charge, and the layer was put at the interface by hand. The potentials have no explicit long-range electrostatics. PET-MAD's energies favour large dipoles more than r²SCAN's do, so it probably exaggerates differences between layers. The slab's free faces can set its gap. The melt's height is fixed by an assumed volume for each oxide, which the added thickness mostly repeats.", "note": "This is one small glass. Its step scatters from glass to glass by 0.6 to 1.2 V, depending on the layer, so only the mean of many is a prediction. A state's shares are as our DFT code divides it among the atoms, and another division would give other shares.", "caution": "Some of these results are doubtful; see the notes after them.", "zero_of_the_shifts": "The blank only adds HfO₂ to HfO₂, which should shift nothing, yet its vacuum step lies 0.26 ± 0.05 V from that of the stack with no layer, for an unknown cause. So the zero of these shifts is unsure by about that much, and those from the blank were mostly more negative than the measured ones. This layer's mean shift is negative from the blank and positive from the stack with no layer, so the calculation doesn't show which way it moves a threshold.", "threshold_shift_of_all_cells_V": {"mean": -0.174, "standard_error": 0.07, "cells": 122, "mean_from_the_stack_with_no_layer": 0.072}, "r2SCAN": {"vacuum_step_hafnia_less_silica_eV": -0.865, "slab_gap_eV": 1.436, "highest_filled_state_shares": {"Si": 0.0, "O": 0.96, "Hf": 0.04, "Sn": 0.0, "Nd": 0.0}, "lowest_empty_state_shares": {"Si": 0.02, "O": 0.56, "Hf": 0.01, "Sn": 0.41, "Nd": 0.0}, "threshold_shift_V": -1.068, "largest_force_left_eV_per_angstrom": 1.47, "dopants": {"Nd": {"effective_coordination_number": 5.8, "oxygen_bond_angstrom": 2.377, "share_of_its_oxygens_on_Si": 0.25, "share_of_its_oxygens_on_Hf": 0.83}, "Sn": {"effective_coordination_number": 4.39, "oxygen_bond_angstrom": 2.003, "share_of_its_oxygens_on_Si": 0.5, "share_of_its_oxygens_on_Hf": 0.36}}, "Si_O_Si_bridges": 41, "oxygens_on_one_Si": 14, "O_O_bonds": 0}, "structure_from_the_learned_potentials": {"cell_angstrom": [10.5, 10.5, 29.0], "elements": "Si O O O O Si Si O O O Si O Si O O Si Si O Si Si O O O O O O O Si O O Si O O O O O O O Si O Si Si O O Si O Si O O O O Si O O O O Si O O O Si O O Si O O Si O O Si Si Si O Hf Hf O O O O O O O O Hf O Hf O O O O O Hf O Hf O Hf O O O O O Hf Hf O O Hf Hf O O O O O Hf Hf O O O O Hf Hf O O O O Hf Hf O O O O Hf Hf O O Hf Hf O Hf Hf O O O Hf O O O Sn Sn Sn O Sn O O O Sn Nd O O O O O Sn O O O Nd O", "tags": "00000101101101110010101010110010110000110110010101101101111000011010010022122212111111222121212112212111221211122211112212211211122222211221221111111111111111111111111", "positions_angstrom": [[2.89, 8.423, 5.626], [7.888, 6.806, 5.974], [8.286, 2.009, 6.952], [9.665, 8.575, 5.478], [4.387, 8.602, 5.05], [8.942, 3.217, 11.474], [6.776, 9.222, 8.507], [4.213, 3.67, 9.461], [3.098, 6.602, 11.955], [8.072, 8.752, 7.643], [0.739, 9.921, 12.111], [8.846, 6.881, 10.642], [1.938, 3.24, 6.693], [7.224, 0.094, 9.219], [8.766, 7.256, 13.356], [8.272, 5.701, 9.657], [1.843, 8.073, 8.167], [3.144, 2.26, 6.213], [9.005, 7.96, 11.88], [1.388, 6.0, 6.168], [5.832, 2.097, 10.549], [4.971, 0.527, 5.461], [6.085, 8.376, 9.73], [1.742, 9.541, 5.268], [0.04, 8.132, 15.254], [8.966, 5.626, 8.162], [5.633, 6.433, 11.691], [9.356, 7.092, 14.86], [0.643, 9.047, 7.626], [0.4, 2.81, 6.389], [0.518, 1.625, 9.957], [2.182, 4.626, 5.93], [4.158, 6.552, 9.541], [8.248, 4.33, 10.508], [7.006, 9.18, 5.216], [5.868, 2.868, 5.905], [1.496, 6.551, 7.699], [10.315, 5.756, 5.87], [2.755, 6.507, 10.378], [6.729, 6.004, 9.302], [8.16, 8.385, 6.049], [6.96, 6.382, 16.438], [8.19, 1.825, 11.741], [10.125, 0.452, 5.998], [8.85, 5.644, 6.539], [2.086, 2.14, 10.246], [0.329, 9.528, 6.088], [1.986, 7.836, 9.765], [4.987, 1.571, 7.964], [10.27, 2.88, 10.625], [5.214, 0.76, 19.894], [9.874, 1.693, 6.97], [0.32, 0.258, 10.768], [5.521, 7.063, 16.521], [2.157, 7.042, 5.19], [3.723, 8.753, 18.244], [5.64, 6.844, 10.108], [2.086, 5.024, 10.267], [7.978, 9.192, 11.762], [5.635, 9.435, 7.38], [4.702, 1.822, 6.372], [6.578, 3.609, 8.266], [3.113, 8.473, 7.243], [4.38, 5.74, 12.565], [4.81, 2.505, 16.405], [1.97, 3.516, 8.278], [2.625, 3.599, 9.707], [10.328, 1.296, 8.455], [8.047, 4.34, 6.075], [5.453, 2.707, 9.083], [7.188, 3.207, 6.797], [5.518, 9.542, 5.767], [3.528, 2.148, 22.122], [0.027, 0.677, 23.515], [0.301, 4.47, 16.515], [7.023, 2.147, 22.126], [5.272, 4.634, 23.892], [5.278, 7.076, 23.943], [7.093, 3.299, 18.272], [5.279, 9.884, 23.888], [1.823, 0.803, 20.088], [5.404, 6.001, 20.001], [10.197, 5.977, 17.893], [3.481, 10.063, 19.762], [9.675, 5.498, 15.062], [10.47, 4.879, 19.833], [0.024, 4.675, 21.935], [0.022, 7.398, 22.13], [0.032, 9.926, 21.931], [8.794, 3.585, 20.352], [1.78, 9.881, 23.886], [5.264, 7.483, 18.602], [3.524, 4.676, 21.936], [3.538, 4.944, 19.818], [0.025, 2.15, 22.129], [7.121, 4.684, 19.782], [9.013, 0.353, 16.218], [3.525, 7.396, 22.132], [8.773, 4.635, 23.89], [8.807, 8.773, 20.305], [7.03, 7.394, 22.123], [1.76, 2.252, 18.675], [8.787, 7.505, 18.646], [5.25, 8.762, 20.306], [1.779, 1.823, 23.938], [3.528, 0.677, 23.513], [5.342, 2.222, 18.444], [8.771, 7.079, 23.95], [7.054, 8.591, 18.426], [6.863, 5.06, 15.54], [1.722, 3.503, 20.324], [3.531, 9.921, 21.931], [7.026, 5.928, 23.519], [8.774, 3.265, 22.417], [8.749, 0.73, 19.655], [1.722, 5.955, 19.748], [3.769, 6.1, 18.125], [9.226, 3.882, 12.923], [7.024, 0.679, 23.517], [8.775, 8.514, 22.414], [3.722, 1.435, 13.954], [1.773, 4.631, 23.891], [8.779, 9.888, 23.882], [6.87, 0.813, 17.973], [8.736, 1.68, 17.731], [1.775, 8.512, 22.414], [1.871, 5.614, 16.208], [7.248, 6.042, 18.036], [4.438, 5.954, 14.119], [5.273, 1.828, 23.945], [5.274, 3.267, 22.417], [5.278, 8.513, 22.416], [1.769, 7.073, 23.944], [7.026, 9.924, 21.934], [0.02, 5.927, 23.52], [6.997, 10.151, 19.733], [1.773, 8.805, 20.224], [1.776, 3.265, 22.415], [3.522, 5.926, 23.522], [3.528, 3.49, 18.461], [8.773, 1.827, 23.944], [7.026, 4.672, 21.935], [0.065, 10.118, 19.751], [5.368, 3.475, 20.244], [4.234, 4.115, 12.236], [0.075, 3.504, 18.316], [7.088, 0.348, 11.144], [3.171, 1.448, 15.956], [8.118, 3.861, 14.553], [6.528, 2.931, 13.886], [5.116, 2.383, 12.681], [10.338, 8.749, 18.236], [1.766, 2.827, 16.419], [0.214, 0.967, 18.146], [3.889, 9.752, 13.477], [1.776, 7.427, 17.816], [8.785, 6.098, 20.074], [8.196, 7.372, 16.025], [9.14, 3.118, 16.088], [2.045, 10.296, 15.663], [2.335, 9.847, 12.213], [0.083, 10.157, 15.337], [3.354, 0.959, 18.01], [0.048, 8.454, 11.891], [0.051, 0.106, 13.423], [4.099, 4.9, 16.056], [5.514, 0.389, 12.39]]}, "structure_after_r2SCAN": {"cell_angstrom": [10.5, 10.5, 29.0], "elements": "Si O O O O Si Si O O O Si O Si O O Si Si O Si Si O O O O O O O Si O O Si O O O O O O O Si O Si Si O O Si O Si O O O O Si O O O O Si O O O Si O O Si O O Si O O Si Si Si O Hf Hf O O O O O O O O Hf O Hf O O O O O Hf O Hf O Hf O O O O O Hf Hf O O Hf Hf O O O O O Hf Hf O O O O Hf Hf O O O O Hf Hf O O O O Hf Hf O O Hf Hf O Hf Hf O O O Hf O O O Sn Sn Sn O Sn O O O Sn Nd O O O O O Sn O O O Nd O", "tags": "00000101101101110010101010110010110000110110010101101101111000011010010022122212111111222121212112212111221211122211112212211211122222211221221111111111111111111111111", "positions_angstrom": [[2.89, 8.423, 5.626], [7.888, 6.806, 5.974], [8.286, 2.009, 6.952], [9.665, 8.575, 5.478], [4.387, 8.602, 5.05], [8.947, 3.327, 11.316], [6.776, 9.222, 8.507], [4.215, 3.67, 9.478], [3.192, 6.757, 11.921], [8.072, 8.752, 7.643], [0.856, 10.068, 12.104], [8.935, 7.006, 10.559], [1.938, 3.24, 6.693], [7.257, 0.114, 9.196], [9.103, 7.354, 13.273], [8.273, 5.817, 9.628], [1.843, 8.073, 8.167], [3.144, 2.26, 6.213], [9.171, 8.057, 11.804], [1.388, 6.0, 6.168], [5.823, 2.081, 10.527], [4.971, 0.527, 5.461], [6.037, 8.507, 9.764], [1.742, 9.541, 5.268], [0.628, 8.248, 14.994], [8.966, 5.626, 8.162], [5.766, 6.653, 11.618], [9.913, 7.242, 14.656], [0.643, 9.047, 7.626], [0.4, 2.81, 6.389], [0.478, 1.743, 9.916], [2.182, 4.626, 5.93], [4.189, 6.569, 9.496], [8.096, 4.5, 10.57], [7.006, 9.18, 5.216], [5.868, 2.868, 5.905], [1.496, 6.551, 7.699], [10.315, 5.756, 5.87], [2.807, 6.562, 10.37], [6.762, 6.181, 9.193], [8.16, 8.385, 6.049], [7.464, 6.644, 16.127], [8.168, 1.936, 11.624], [10.125, 0.452, 5.998], [8.85, 5.644, 6.539], [2.027, 2.249, 10.326], [0.329, 9.528, 6.088], [2.002, 7.856, 9.76], [4.987, 1.571, 7.964], [10.138, 3.063, 10.268], [5.754, 0.938, 19.519], [9.874, 1.693, 6.97], [0.228, 0.518, 10.926], [6.059, 7.364, 16.182], [2.157, 7.042, 5.19], [4.248, 8.915, 17.895], [5.655, 6.953, 10.041], [2.128, 5.083, 10.29], [8.116, 9.271, 11.769], [5.635, 9.435, 7.38], [4.702, 1.822, 6.372], [6.578, 3.609, 8.266], [3.113, 8.473, 7.243], [4.542, 6.012, 12.514], [5.409, 2.725, 15.999], [1.97, 3.516, 8.278], [2.618, 3.656, 9.706], [10.328, 1.296, 8.455], [8.047, 4.34, 6.075], [5.441, 2.719, 9.048], [7.188, 3.207, 6.797], [5.518, 9.542, 5.767], [4.103, 2.312, 21.722], [0.603, 0.842, 23.115], [0.851, 4.622, 16.183], [7.599, 2.311, 21.727], [5.848, 4.799, 23.492], [5.854, 7.24, 23.543], [7.623, 3.501, 17.863], [5.855, 10.048, 23.488], [2.318, 0.972, 19.631], [5.96, 6.182, 19.668], [10.765, 6.086, 17.555], [4.039, 10.218, 19.38], [10.215, 5.63, 14.748], [10.988, 4.988, 19.471], [0.6, 4.84, 21.535], [0.597, 7.563, 21.73], [0.608, 10.091, 21.531], [9.342, 3.739, 19.938], [2.356, 10.046, 23.486], [5.816, 7.684, 18.284], [4.1, 4.84, 21.536], [4.103, 5.082, 19.464], [0.601, 2.314, 21.729], [7.672, 4.874, 19.42], [9.372, 0.538, 15.928], [4.101, 7.561, 21.732], [9.349, 4.799, 23.491], [9.494, 8.926, 19.837], [7.605, 7.559, 21.724], [2.319, 2.433, 18.29], [9.35, 7.656, 18.207], [5.83, 8.976, 19.913], [2.355, 1.987, 23.538], [4.104, 0.841, 23.113], [5.904, 2.407, 18.112], [9.347, 7.244, 23.55], [7.629, 8.772, 18.09], [7.328, 5.36, 15.18], [2.288, 3.651, 19.918], [4.107, 10.086, 21.532], [7.601, 6.093, 23.119], [9.349, 3.429, 22.017], [9.437, 0.894, 19.149], [2.278, 6.076, 19.395], [4.349, 6.271, 17.799], [9.58, 3.909, 12.687], [7.6, 0.844, 23.118], [9.351, 8.679, 22.015], [3.906, 1.988, 13.584], [2.349, 4.796, 23.491], [9.355, 10.052, 23.483], [7.39, 1.011, 17.642], [9.214, 1.884, 17.358], [2.35, 8.677, 22.015], [2.428, 5.719, 15.938], [7.744, 6.221, 17.695], [4.658, 6.258, 14.03], [5.849, 1.992, 23.545], [5.85, 3.431, 22.017], [5.854, 8.677, 22.016], [2.345, 7.238, 23.544], [7.602, 10.089, 21.534], [0.596, 6.092, 23.12], [7.572, 10.339, 19.36], [2.294, 8.944, 19.765], [2.352, 3.429, 22.015], [4.098, 6.091, 23.122], [4.049, 3.643, 18.046], [9.349, 1.992, 23.544], [7.602, 4.837, 21.536], [0.673, 10.228, 19.314], [5.902, 3.648, 19.83], [4.482, 4.406, 12.154], [0.578, 3.534, 17.949], [7.154, 0.339, 11.116], [3.742, 1.752, 15.682], [8.552, 4.091, 14.319], [6.894, 3.217, 13.639], [5.475, 2.748, 12.458], [10.919, 8.945, 17.586], [2.284, 2.968, 16.043], [0.946, 0.92, 17.381], [3.608, 10.626, 13.098], [2.367, 7.524, 17.516], [9.338, 6.262, 19.665], [8.835, 7.54, 15.89], [9.635, 3.298, 15.748], [2.96, 10.446, 14.966], [2.51, 9.926, 11.735], [0.581, 10.154, 15.605], [3.925, 1.112, 17.61], [0.196, 8.623, 11.792], [0.68, 0.177, 13.584], [4.648, 5.122, 15.857], [5.593, 0.402, 12.476]]}, "notes_on_the_results": {"known_limit": "Where our DFT code holds a lanthanide's 4f shell in the core, it uses pslibrary's PAW files with an added f projector. That projector was set by agreement with VASP, so a repeat in VASP isn't wholly independent. "}, "run_times": ["melt and quench of 2 cells with the learned potential PET-MAD, 64 runs (167 atoms): 2,183 to 5,127 s each on 4 vCPUs (AMD EPYC, Intel Xeon).", "r²SCAN relaxation in our DFT code, 128 runs (167 atoms): 126 to 1,354 s each on 16 vCPUs (AMD EPYC, Intel Xeon).", "HSE06 single point in our DFT code, 3 runs (167 atoms): 932 to 1,155 s each on 16 vCPUs (Intel Xeon)."]}